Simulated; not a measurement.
{"formula": "ScIr5", "space_group": "Cmmm", "property": "Mössbauer parameters", "of": {"nucleus": "193Ir"}, "method": {"name": "r²SCAN", "program": "dft", "known_error": "These runs use's own PAW data, which differ from the ground state's."}, "notes": ["Spin–orbit coupling is left out, which can move the gradients at and beside Ir. In our tests it moved some heavy elements' by next to nothing, and Bi's in Bi₂Se₃ by over half."], "caution": "Some of these results are doubtful; see the notes after them.", "structure": {"cell": {"a": 3.876, "b": 11.876, "c": 3.86}, "sites": [["Sc", "2a", 0, 0, 0], ["Ir", "2c", 0.5, 0, 0.5], ["Ir", "4i", 0, 0.3288, 0], ["Ir", "4j", 0, 0.1711, 0.5]], "relaxed_in": "r²SCAN", "starting_structure": "a calculated one from the Alexandria database"}, "values": {"sites": {"Ir1": {"isomer_shift_mm_per_s": 0.42, "quadrupole_splitting_mm_per_s": -1.4, "Vzz_1e21_V_per_m2": -8.58, "asymmetry": 0.61, "Vzz_axis": "along b"}, "Ir2": {"isomer_shift_mm_per_s": 0.42, "quadrupole_splitting_mm_per_s": -0.2, "Vzz_1e21_V_per_m2": -1.31, "asymmetry": 0.01, "Vzz_axis": "along c"}, "Ir3": {"isomer_shift_mm_per_s": 0.37, "quadrupole_splitting_mm_per_s": -0.56, "Vzz_1e21_V_per_m2": -3.63, "asymmetry": 0.12, "Vzz_axis": "along a"}}, "mean_isomer_shift_mm_per_s": 0.4}, "ground_state": {"method": "r²SCAN", "program": "dft", "energy_above_hull_meV_per_atom": 56, "magnetic_order": "none"}, "notes_on_the_results": {"notes": ["The parameters are for atoms at rest. Velocities are for the γ ray of 73 keV. The splitting has the sign of eQVzz, for the ground level's tabulated quadrupole moment Q of +751 mb (Stone, IAEA, INDC(NDS)-0833, 2021). A site's number counts its element's sites in the structure's order.", "At Ir2, a coarser mesh of k-points changes the quadrupole splitting by 0.01 mm/s.", "By Löwdin's projections in the DFT code, Ir1's d orbitals hold 7.95 electrons, and dxy + dx²−y² − (dxz + dyz)/2 − dz² is +0.16, with z along the axis of Vzz; Ir2's d orbitals hold 7.88 electrons, and dxy + dx²−y² − (dxz + dyz)/2 − dz² is +0.06, with z along the axis of Vzz; Ir3's d orbitals hold 7.91 electrons, and dxy + dx²−y² − (dxz + dyz)/2 − dz² is +0.05, with z along the axis of Vzz. These counts move charge from anions to cations, so they compare only between sites with like neighbours, and to about 0.03 electron. A positive imbalance makes Vzz more positive, but uneven p orbitals, which aren't counted, often outweigh it.", "The isomer shift is against Ir metal, from the density at the nucleus by a straight line that is fitted to the measured shifts of 7 sites. So few sites make the known error itself unsure, and five of them are complex ions, which we calculated in salts of our own choice."]}, "run_times": {"this_property": ["r²SCAN single point with electric field gradients (6 atoms, 4,500 k-points): 87 s on 4 vCPUs (Intel Xeon).", "r²SCAN single point with electric field gradients on a coarser k-mesh as a check (6 atoms, 2,112 k-points): 52 s on 4 vCPUs (Intel Xeon).", "r²SCAN single point (6 atoms, 972 k-points): 25 s on 4 vCPUs (AMD EPYC).", "Together these used 11 vCPU-minutes."]}}